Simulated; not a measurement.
{"formula": "Cr3N", "space_group": "C222_1", "property": "magnetocrystalline anisotropy and orbital moments", "method": {"name": "r²SCAN with spin–orbit coupling, in the projected form, by second variation, summed by tetrahedra, without the spins' canting", "program": "dft", "known_error": "On 20 ferromagnetic metals in our tests, given their measured structures and orders, it had the measured easy direction for 16 and the anisotropy constant within a factor of two for 10, but another order can reverse its sign. r²SCAN has no unique form for spins that can tilt. On 60 random magnets with small cells, in the DFT code but with smearing, older PAW data and coarser k-meshes, the spin–orbit part in its multicollinear form, which we trust less, differed from the projected form's by a median of 21%, and had the other sign for 6."}, "notes": ["The remaining notes are on the crystal's structure and ground state.", "r²SCAN can give a metal moments that are too large, or that the real one lacks, and can choose the wrong order.", "r²SCAN puts the magnetic metals Cr, Fe and Co too low in energy beside many of their compounds, so this crystal's energy above the hull may be too high."], "structure": {"cell": {"a": 4.778, "b": 8.434, "c": 4.562}, "sites": [["Cr", "4a", 0.1896, 0, 0], ["Cr", "8c", 0.1814, 0.3314, 0.0192], ["N", "4b", 0, 0.1612, 0.25]], "relaxed_in": "r²SCAN", "starting_structure": "a calculated one, made by putting other elements into a structure from the Materials Project or the Crystallography Open Database and relaxing it with the learned potential PET-OMat"}, "values": {"anisotropy_constant_MJ_per_m3": 0.39, "anisotropy_energy_meV_per_magnetic_atom": 0.037, "easy_axis": "b", "hard_axis": "a", "direction_is_clear_of_the_k_point_error": true, "orbital_moments_μB": {"spins along b": {"Cr1": -0.011, "Cr2": -0.01}, "spins along c": {"Cr1": -0.011, "Cr2": -0.009}}}, "ground_state": {"method": "r²SCAN", "program": "dft", "energy_above_hull_meV_per_atom": 162, "magnetic_order": "antiferromagnetic"}, "notes_on_the_results": {"notes": ["In the calculated order, spins are opposed in all of the Cr1–Cr2 pairs at 2.69 Å and in 2/3 of the Cr2–Cr2 pairs at 2.74 Å. An element's sites are numbered as they come in the structure. The real crystal's pattern can be another.", "Spin–orbit coupling is added to the collinear state by second variation. In r²SCAN the spin moments within atomic spheres are Cr1 ±2.34, Cr2 ±2.17, N ±0.12 μB.", "The easiest direction is b. Spins along c cost 0.0371 meV per magnetic atom more, and along a, the hardest, 0.0491. The barrier between the first two is K = 0.388 MJ/m³, to within about 0.009 from the k-points and how they are summed.", "In meV per magnetic atom, the energy along c less that along b is made of +0.0082 from spin–orbit coupling in second variation with smearing, +0.0005 from removing the smearing and +0.0285 from the dipolar fields between the atoms (without a sample's shape). Half the change in each element's spin–orbit energy is Cr +0.0079, N −0.0002. That splits what two elements cause together equally between them, and would add up to the first part if second order were exact.", "Orbital moments are means over a site's atoms, projected on orthogonalised (Löwdin) atomic orbitals, in second variation, and positive where parallel to the atom's spin.", "The dipolar part is summed over the spin density of the run without spin–orbit coupling. It leaves out each atom's field on itself, taking an atom to be all the points that lie nearest to it. With touching spheres as the atoms, it would be +0.0298 meV per magnetic atom, in place of +0.0285.", "In its projected form, r²SCAN sees the spin density only along the direction that is being tested, so a tilt of the spins away from that direction has no exchange field. Symmetry lets the spins cant when they lie along some of these directions. The projected form leaves out the energy of that canting, which can exceed the whole anisotropy, and reverse its sign.", "The finest k-mesh has 1,728 points. The directions' energies are summed on it by tetrahedra, which have no smearing but converge more slowly with the k-mesh. The density, the spin and orbital moments and the elements' shares have a Gaussian smearing of 0.1 eV. The PAW data and the cutoff, of 561 eV, are the defaults of the DFT code.", "The anisotropy is for 0 K, and includes the dipolar energy. We haven't tested the orbital moments against measurements. The anisotropy belongs to the distorted crystal, and can be quite different in space group P6_322, with which the relaxation began.", "The remaining notes are on the crystal's structure and ground state.", "The crystal's relaxation began in space group P6_322 with 8 atoms in the primitive cell, and didn't keep that symmetry."]}, "run_times": {"this_property": ["r²SCAN single point (16 atoms, 216 k-points, spin-polarised): 29 s on 8 vCPUs (Intel Xeon).", "NumPy and SciPy, dipolar sum over the spin density: 4 s on 8 vCPUs (Intel Xeon).", "r²SCAN single point with force-theorem magnetic anisotropy, continued from the converged state (16 atoms, 216 k-points, 1,728-point k-mesh for the non-self-consistent bands, spin-polarised): 6.1 min on 8 vCPUs (Intel Xeon).", "Together these used 53 vCPU-minutes."]}}